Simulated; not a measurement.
{"formula": "C3H6N4O5", "space_group": "P2_1/c", "property": "orbital make-up of the electronic states", "method": {"name": "r²SCAN+rVV10, with Löwdin's projections of the states", "program": "our DFT code", "known_error": "In our tests on 61 crystals, our DFT code and VASP agreed within 0.05 eV on a centre and 1 point on a share nine times in ten, but another choice of orbitals often changes a share by 10 to 60% of itself, and typically moves a centre by 0.1 eV, or by 0.3 for an early metal's d and 0.7 for a metal's p."}, "notes": ["Our DFT code projects the states on free atoms' orbitals, made orthogonal by Löwdin's method, and our own script averages over energy, so counts and shares are approximate.", "A shell's centre is the mean energy of the middle 80% of its filled states, over all its element's atoms, and its marks are the means around their 10% and 90% points. Its count includes its share of the bonds, so a formally empty shell has one too.", "What a shell has below the lowest energy that is counted, as in the 2s bands of N, O and F, is left out, so its count can be short.", "Energies are from the valence-band top, and states are counted down to −12 eV. A shell may have gaps between its marks, so its centre is a mean and needn't be a level. Weight in a distant band can pull a mark far out, and the centre too.", "The shares of the highest filled and the lowest empty state are means over any states that are degenerate with them. Those within 0.3 eV can differ, since a flatter band nearby can outweigh that state.", "The rest of the states lies in shells that aren't named, such as most elements' outer s, or in no orbital, as between the atoms.", "The remaining notes are on the crystal's structure and ground state.", "In a crystal of molecules, the gap in r²SCAN+rVV10 was typically 35 to 45% narrower than by G₀W₀ in our tests."], "values": {"filled_shells": {"C 2p": {"electrons_per_atom": 2.7, "centre_eV": -5.39, "lower_mark_eV": -9.0, "upper_mark_eV": -2.6}, "H 1s": {"electrons_per_atom": 0.7, "centre_eV": -5.03, "lower_mark_eV": -9.4, "upper_mark_eV": -1.4}, "O 2p": {"electrons_per_atom": 4.4, "centre_eV": -2.77, "lower_mark_eV": -7.7, "upper_mark_eV": -0.3}, "N 2p": {"electrons_per_atom": 2.5, "centre_eV": -5.32, "lower_mark_eV": -9.6, "upper_mark_eV": -0.3}}, "shares_within_0.3_eV_of_the_valence_band_top_percent": {"O 2p": 62, "N 2p": 30, "H 1s": 4, "C 2p": 2, "the rest": 2}, "shares_within_0.3_eV_of_the_conduction_band_bottom_percent": {"O 2p": 48, "N 2p": 44, "C 2p": 2, "H 1s": 1, "the rest": 5}, "shares_of_the_highest_filled_state_percent": {"O 2p": 70, "N 2p": 19, "H 1s": 6, "C 2p": 3, "the rest": 2}, "shares_of_the_lowest_empty_state_percent": {"O 2p": 48, "N 2p": 44, "C 2p": 2, "the rest": 6}}, "structure": {"cell": {"a": 5.736, "b": 16.766, "c": 7.199, "beta": 114.67}, "sites": [["C", "4e", 0.0724, 0.0642, 0.3298], ["C", "4e", 0.272, 0.195, 0.3871], ["C", "4e", 0.3429, 0.0998, 0.6638], ["H", "4e", 0.013, 0.0144, 0.2246], ["H", "4e", 0.0911, 0.5901, 0.1507], ["H", "4e", 0.1075, 0.2226, 0.4], ["H", "4e", 0.1795, 0.1232, 0.6879], ["H", "4e", 0.3696, 0.2374, 0.331], ["H", "4e", 0.4893, 0.0771, 0.805], ["O", "4e", 0.1558, 0.631, 0.7078], ["O", "4e", 0.22, 0.7159, 0.9525], ["O", "4e", 0.2627, 0.0371, 0.5188], ["O", "4e", 0.2854, 0.0366, 0.0736], ["O", "4e", 0.4642, 0.1533, 0.1225], ["N", "4e", 0.1747, 0.1277, 0.2479], ["N", "4e", 0.2954, 0.6703, 0.8559], ["N", "4e", 0.3206, 0.1038, 0.1445], ["N", "4e", 0.4436, 0.1667, 0.5901]], "relaxed_in": "r²SCAN+rVV10", "starting_structure": "a measured one from the Crystallography Open Database"}, "ground_state": {"method": "r²SCAN+rVV10", "program": "our DFT code", "energy_above_hull_meV_per_atom": 612, "magnetic_order": "none"}, "run_times": {"this_property": ["Our DFT code, r²SCAN+rVV10 single point with density of states (72 atoms, 60 k-points, 396-point k-mesh for the density of states): 5.6 min on 16 vCPUs (Intel Xeon)."]}}